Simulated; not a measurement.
{"formula": "ZnBeTe2", "space_group": "R3m", "property": "relaxed structure and formation energy", "method": {"name": "r²SCAN+rVV10", "program": "dft"}, "notes": ["A learned potential took the relaxation's first steps, and DFT finished it. No distortion of lower symmetry was looked for, except any that an order of spins or orbitals brings, so the crystal may be unstable against one.", "The values with spin–orbit coupling rest on a further run, with no atom moved. All the others leave it out.", "The hull is built from a list of measured and predicted phases of these elements, in the same method. Most of those were relaxed by a learned potential and then loosely by DFT, which in a few left the potential's cell as it was.", "A label such as Te1 counts that element's sites, in the structure's order.", "The formation energy is relative to hcp Zn, hcp Be and trigonal Te.", "Our list of phases has no other structure of this formula, so none was compared.", "The gap in r²SCAN+rVV10 is typically 20 to 30% too narrow, by our tests.", "With spin–orbit coupling a gap in r²SCAN+rVV10 is usually too narrow, so it needn't be nearer the real one than the gap without."], "structure": {"cell": {"a": 4.146, "c": 20.369}, "sites": [["Zn", "3a", 0, 0, 0], ["Be", "3a", 0, 0, 0.4988], ["Te", "3a", 0, 0, 0.1286], ["Te", "3a", 0, 0, 0.6184]], "relaxed_in": "r²SCAN+rVV10", "before_relaxation": {"source": "a calculated one from the Alexandria database", "space_group": "R3m", "cell": {"a": 4.187, "c": 20.6}, "sites": [["Zn", "3a", 0, 0, 0], ["Be", "3a", 0, 0, 0.4987], ["Te", "3a", 0, 0, 0.1291], ["Te", "3a", 0, 0, 0.6176]]}}, "values": {"formation_energy_eV_per_atom": -0.47, "energy_above_hull_meV_per_atom": 28, "cohesive_energy_eV_per_atom": 3.11, "band_gap_eV": 2.14, "gap_is_direct": false, "least_direct_gap_eV": 2.55, "density_g_per_cm3": 5.42, "volume_Å3_per_atom": 25.27, "magnetic_order": "none", "formation_energy_with_spin_orbit_eV_per_atom": -0.46, "band_gap_with_spin_orbit_eV": 1.85, "least_direct_gap_with_spin_orbit_eV": 2.27, "dimensions_of_bonding": 3, "is_polar": true, "nearest_neighbours_Å": {"Be–Te": 2.44, "Zn–Te": 2.59}, "neighbours": {"Zn": "4 Te (3 at 2.59 and 1 at 2.62 Å) [ZnTe₄ tetrahedron]", "Be": "4 Te (1 at 2.44 and 3 at 2.51 Å) [BeTe₄ tetrahedron]", "Te1": "3 Be at 2.51 Å and 1 Zn at 2.62 Å", "Te2": "1 Be at 2.44 Å and 3 Zn at 2.59 Å"}, "lowest_mixture_of_other_formulas": [{"formula": "BeTe", "space_group": "F-43m", "share_of_atoms": 0.5, "formation_energy_eV_per_atom": -0.461, "structure_is_from": "the Materials Project"}, {"formula": "ZnTe", "space_group": "F-43m", "share_of_atoms": 0.5, "formation_energy_eV_per_atom": -0.534, "structure_is_from": "the Materials Project"}], "energy_above_that_mixture_meV_per_atom": 28}, "notes_on_the_results": {"notes": ["Through its 4 Te, Zn shares corners with 6 Zn (Zn–Te–Zn 106°) and 6 Be. Through its 4 Te, Be shares corners with 6 Zn and 6 Be (Be–Te–Be 111°).", "No moments survive from a start with parallel spins.", "The band gap is indirect, from Γ to the zone-boundary point k = (0, 0.5, 1). The least direct gap lies at Γ. Here k is in the reciprocal axes of the conventional cell."], "on_the_method": {"known_error": "On compounds with a large volume per atom in our tests, it missed measured formation enthalpies by 0.06 eV per atom and volumes by 1.7% on average. Its competing phases and elements may have used any of our builds. Put on one zero, their energies agreed within 0.13 meV per atom in nine of ten, but about one magnetic run in fifty ended in another state."}}, "run_times": {"relaxation_and_ground_state": ["The learned potential PET-MAD, first guess at the structure, which DFT may not use (4 atoms): 12 s on 4 vCPUs (AMD EPYC).", "r²SCAN+rVV10 single point, 3 runs (4 atoms): from 7 s (108 k-points, spin-polarised) to 8 s (392 k-points) on 4 vCPUs, summing to 22 s.", "r²SCAN+rVV10 relaxation (4 atoms, 108 k-points, 5 steps): 8 s on 4 vCPUs (AMD EPYC).", "r²SCAN+rVV10 single point with band energies, 2 runs (4 atoms, 108 k-points): 7 s (bands at 8 k-points) and 12 s (bands at 68 k-points) on 4 vCPUs.", "r²SCAN+rVV10+SOC single point with band energies (4 atoms, 64 k-points, bands at 9 k-points): 9 s on 4 vCPUs (AMD EPYC).", "r²SCAN+rVV10+SOC single point with band energies (4 atoms, 64 k-points, with a search for the band edges over many further k-points): 6 s on 16 vCPUs (AMD EPYC).", "Together these used 6.3 vCPU-minutes."]}}